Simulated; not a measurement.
{"formula": "P2Se5", "space_group": "P2_1/c", "property": "relaxed structure and ground state", "method": {"name": "BEEF-vdW", "program": "VASP 6.6.1", "in_general": "The crystal is relaxed with density functional theory in VASP, a plane-wave PAW code, using BEEF-vdW, a nonlocal van der Waals functional that was trained on molecules, solids and surfaces, with spin. DFT starts from a learned potential's guess (PET-MAD or PET-OMat) where that lies near the starting structure, and from the starting structure too where the guess goes far. A few collinear magnetic orders are tried wherever a moment survives, and the relaxation keeps the starting symmetry unless such an order lowers it. All this is at 0 K, for perfectly ordered crystals, without zero-point energy, spin–orbit coupling or a Hubbard U. VASP gives the energies, forces and stresses, and our own optimiser moves the atoms and the cell, with the stress corrected for the finite cutoff."}, "values": {"volume_Å3_per_atom": 33.06, "density_g_per_cm3": 3.28, "formation_energy_eV_per_atom": -0.022, "band_gap_eV": 1.37, "least_direct_gap_eV": 1.4, "magnetic_order": "none"}, "structure": {"cell": {"a": 7.287, "b": 22.242, "c": 6.286, "beta": 114.71}, "sites": [["P", "4e", 0.2232, 0.0511, 0.3042], ["P", "4e", 0.2309, 0.1647, 0.6698], ["Se", "4e", 0.0467, 0.6869, 0.1629], ["Se", "4e", 0.0563, 0.6039, 0.4227], ["Se", "4e", 0.2303, 0.062, 0.6687], ["Se", "4e", 0.4968, 0.6861, 0.9041], ["Se", "4e", 0.4997, 0.6035, 0.1634]], "relaxed_in": "BEEF-vdW", "starting_structure": "a measured one from the Crystallography Open Database", "before_relaxation": {"space_group": "P2_1/c", "cell": {"a": 6.944, "b": 20.42, "c": 5.836, "beta": 114.15}, "sites": [["P", "4e", 0.2165, 0.0462, 0.2966], ["P", "4e", 0.2263, 0.1668, 0.6957], ["Se", "4e", 0.0584, 0.6918, 0.1571], ["Se", "4e", 0.0705, 0.6048, 0.4359], ["Se", "4e", 0.2267, 0.0569, 0.6822], ["Se", "4e", 0.495, 0.6908, 0.8925], ["Se", "4e", 0.4959, 0.6034, 0.1653]]}}, "measured": ["Measured at 295 K: a = 6.944 Å, b = 20.420 Å, c = 5.836 Å and β = 114.15° (Blachnik et al., Acta Crystallographica C, 1994; COD 2009739). The relaxed volume is 22.6% larger. In the measured cell, the relaxed fractional coordinates put every atom within 0.18 Å of its measured place. One Se atom's nearest Se in the measured crystal lies at 2.39 Å, and in the relaxed one those two lie 2.45 Å apart. Either the calculation or the measurement may be at fault, since published coordinates are often much less sure than the cell."], "notes_on_the_results": {"notes": ["Relaxed P₂Se₅: space group P2_1/c, 28 atoms in the primitive cell, 33.06 Å³ per atom, 3.28 g/cm³", "Neighbours: P1 and P2 have 3 Se at 2.27 to 2.28 Å. Se1, Se2, Se4 and Se5 have 1 P at 2.27 Å and 1 Se at 2.45 Å (P–Se–Se 102°). Se3 has 2 P at 2.28 Å (96° apart).", "The strongest bonds, judged by their lengths, form separate P₂Se₅ groups, and the shortest contact between those is Se–Se at 3.78 Å.", "Formation energy: −0.022 eV per atom, from black P (space group Cmce; measured enthalpies usually start from red P or else from white P, which lies higher) and trigonal Se (space group P3_121).", "Magnetism: no moments survive from a start with parallel spins.", "Band gap (BEEF-vdW): 1.37 eV, indirect, from a point near k = (0.13, 0, −0.44) to a point near k = (0.36, 0, −0.04). The least direct gap is 1.40 eV, at a point near k = (0.12, 0, −0.45). Here k is in the reciprocal axes of the conventional cell."]}, "run_times": {"this_calculation": ["VASP, BEEF-vdW single point (28 atoms, 9 k-points, spin-polarised, light settings): 2.8 min on 32 vCPUs (AMD EPYC).", "The learned potential PET-OMat, finite-difference Hessian to precondition DFT's relaxation, 3 runs (28 atoms): 11 to 13 s each on 4 vCPUs (AMD EPYC), summing to 37 s.", "VASP, BEEF-vdW relaxation, 3 runs (28 atoms): from 3.9 min (9 k-points, 3 steps) to 10 min (9 k-points, 7 steps) on 32 vCPUs (AMD EPYC), summing to 23 min.", "VASP, BEEF-vdW single point with band energies (28 atoms, 12 k-points, bands at 120 k-points): 12 min on 32 vCPUs (AMD EPYC).", "Together these used 20 vCPU-hours."]}}